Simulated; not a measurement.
{"formula": "DyPdBi", "space_group": "F-43m", "property": "electronic permittivity and Born charges", "method": {"name": "HSE06 perturbation theory, with the ions held, on the structure from r²SCAN", "program": "our DFT code", "known_error": "In our tests of HSE06 on 19 crystals without moments, the electronic permittivity was typically 2% from the measured one, and at worst 35% too low, but no tested crystal had 4f in the core."}, "notes": ["The structure's stability wasn't tested in HSE06.", "The remaining notes are on the crystal's structure and ground state.", "Dy is calculated as trivalent, with its 4f electrons held in the core, so their moment and levels are left out. Its PAW file is pslibrary's, regenerated with an added f projector that was set by agreement with VASP.", "Without spin–orbit coupling, the gap in r²SCAN of a compound of Pb, Bi or Po can be far wider than the real one, as it is in PbTe and Bi₂Te₃.", "The ground state's values with spin–orbit coupling are our DFT code's without it, plus the changes that VASP finds in r²SCAN, since our DFT code can't add it with our PAW files that hold 4f electrons in the core."], "caution": "Some of these results are doubtful; see the notes after them.", "structure": {"cell": {"a": 6.668}, "sites": [["Dy", "4a", 0, 0, 0], ["Pd", "4c", 0.25, 0.25, 0.25], ["Bi", "4b", 0.5, 0.5, 0.5]], "relaxed_in": "r²SCAN", "starting_structure": "a calculated one from the Materials Project"}, "values": {"electronic_permittivity": null, "refractive_index": null, "principal_refractive_indices": null, "birefringence": null, "reflectance_below_the_gap": null, "electronic_polarisability_Å3_per_formula_unit": null, "electronic_permittivity_tensor": null, "born_charges_e": null}, "ground_state": {"method": "r²SCAN", "program": "our DFT code", "energy_above_hull_meV_per_atom": 0, "magnetic_order_without_4f_moments": "none"}, "notes_on_the_results": {"notes": ["The numbers that follow are only as calculated, and are too unsure to count as results. In HSE06 the least direct gap is under our limit of 0.3 eV, below which the response to a field may not be converged.", "Electronic permittivity ε∞, with the ions held: 20.89. Well below the gap and above the vibrations, the mean gives a refractive index of 4.570.", "Born charges in e, as means over directions: Dy +2.61, Pd −1.52, Bi −1.09.", "Where the gap without exact exchange is narrow or closed, as it is here, HSE06's electronic permittivity can be far off.", "Spin–orbit coupling closes the gap in r²SCAN, so these values, which leave it out, may be far off."]}, "run_times": {"this_property": ["Our DFT code, HSE06 single point (3 atoms, 5×5×5 k-mesh): 14 s on 16 vCPUs (AMD EPYC).", "Our DFT code, HSE06 DFPT permittivity and Born charges with their ground state (3 atoms, 5×5×5 k-mesh, 8×8×8 non-uniform k-mesh for the field's response in a reduced basis, 3×3×3 k-mesh for the exact exchange in that response): 2.9 min on 16 vCPUs (Intel Xeon).", "Together these used 50 vCPU-minutes."]}}